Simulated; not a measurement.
{"material": "amorphous SiO₂/largely crystalline HfO₂ with an oxide layer of 50% Dy and 50% Zr, at 10.9×10¹⁴ cations/cm²", "family": "thinner and thicker dipole layers between amorphous silica and largely crystalline hafnia", "design": {"dopant": "Dy", "codopant": "Zr", "share": 50, "cations": 12}, "added_cations_1e14_per_cm2": {"Dy": 5.44, "Zr": 5.44}, "method": "Learned potentials made this structure. NEP89 quenched the two films, and PET-MAD relaxed them, and then, with every mass set to 25 u, melted the middle of the stack at 5000 K, held it at 3200 K for 4.5 ps, cooled it to 1400 K in 9 ps and then to 100 K, and relaxed it. r²SCAN in our DFT code at 500 eV (PAW, Γ point, dipole correction) then relaxed it for up to 12 steps, towards 0.12 eV/Å. Atoms tagged 0 stayed where the potentials put them, and those tagged 2 moved as one body. The undoped stacks' and crystalline oxides' values were calculated beforehand in our DFT code, with the same PAW files. A threshold shift is the vacuum step of a blank, which is the same stack with a layer of HfO₂, less this stack's. The learned potential is poor for open 4f shells, so it melted Y in place of Dy, and only the DFT relaxation tells the two apart. There Dy is trivalent, with its 4f electrons held in the core, so their levels are left out of the gap. The blank's layer has as many cations as this one. What HSE06 adds to the blank is taken from a blank with eight. No cell was tested for whether bonds still join the silica to the hafnia.", "check_against_measurements": "At this dose the method failed its check. With La, Al and Y, mean shifts from the blank were 0.37 V off, where predicting no shift gives 0.29, though the three came out in the measured order. From the stack with no layer, which wasn't the check's zero, they were 0.20 V off. The measured values were interpolated or scaled from other doses, and the other elements and quantities are unchecked at this one. Measured with Dy alone, in other stacks: about −0.25 V from a 1 nm cap, of which an unknown share reached the interface (Van Elshocht et al., Journal of Vacuum Science and Technology B 27, 209, 2009). No measured shift was compared for Zr.", "limits": "There is no silicon channel, gate metal or fixed charge, and the layer was put at the interface by hand. The potentials have no explicit long-range electrostatics. PET-MAD's energies favour large dipoles more than r²SCAN's do, so it probably exaggerates differences between layers. The slab's free faces can set its gap. The melt's height is fixed by an assumed volume for each oxide, which the added thickness mostly repeats.", "note": "This is one small glass. Its step scatters from glass to glass by 0.6 to 1.2 V, depending on the layer, so only the mean of many is a prediction. A state's shares are as our DFT code divides it among the atoms, and another division would give other shares.", "caution": "Some of these results are doubtful; see the notes after them.", "zero_of_the_shifts": "The blank only adds HfO₂ to HfO₂, which should shift nothing, yet its vacuum step lies 0.41 ± 0.05 V from that of the stack with no layer, for an unknown cause. So the zero of these shifts is unsure by about that much, and those from the blank were mostly more negative than the measured ones. This layer's mean shift is negative from the blank and positive from the stack with no layer, so the calculation doesn't show which way it moves a threshold.", "threshold_shift_of_all_cells_V": {"mean": -0.297, "standard_error": 0.068, "cells": 128, "mean_from_the_stack_with_no_layer": 0.113}, "r2SCAN": {"vacuum_step_hafnia_less_silica_eV": -1.652, "slab_gap_eV": 3.86, "highest_filled_state_shares": {"O": 0.94, "Si": 0.04, "Hf": 0.0, "Zr": 0.0, "Dy": 0.01}, "lowest_empty_state_shares": {"O": 0.37, "Si": 0.0, "Hf": 0.31, "Zr": 0.3, "Dy": 0.02}, "threshold_shift_V": -0.194, "largest_force_left_eV_per_angstrom": 0.098, "dopants": {"Dy": {"effective_coordination_number": 5.33, "oxygen_bond_angstrom": 2.258, "share_of_its_oxygens_on_Si": 0.48, "share_of_its_oxygens_on_Hf": 0.24}, "Zr": {"effective_coordination_number": 4.56, "oxygen_bond_angstrom": 2.032, "share_of_its_oxygens_on_Si": 0.4, "share_of_its_oxygens_on_Hf": 0.32}}, "Si_O_Si_bridges": 39, "oxygens_on_one_Si": 18, "O_O_bonds": 0}, "structure_from_the_learned_potentials": {"cell_angstrom": [10.5, 10.5, 31.0], "elements": "O O Si O O O O Si Si O O Si O O O Si O O Si Si Si O O Si O O O Si O O Si Si O O O O O Si Si O O O Si Si O O Si O O Si O O O O O O O O O Si O Si Si O O O O Si Si O O Si O Hf O Hf O Hf Hf O O Hf Hf O O O O Hf O O O O O O O Hf O Hf O Hf O Hf O O Hf O O Hf O O O Hf O Hf O O O O O Hf O O O Hf O O O O Hf Hf O Hf Hf Hf O O O Hf O O O O O Hf Zr Dy Dy O Zr Zr O O O O O O O O O O O Zr O O O Dy O O O Dy O Dy Zr Dy O Zr O", "tags": "011101000101001110010010000011001100010010101110111010100001101011110111112211121121222211222112111112122111222222221111121112121221121222211222111111111111111111111111111111111", "positions_angstrom": [[2.293, 9.936, 7.399], [7.674, 1.217, 10.475], [7.544, 5.313, 14.557], [1.461, 7.835, 11.812], [10.026, 10.475, 7.604], [7.558, 4.068, 9.88], [7.614, 9.796, 6.295], [3.198, 8.731, 6.805], [0.568, 2.601, 8.872], [3.848, 1.31, 12.71], [9.346, 1.275, 5.507], [4.238, 10.404, 12.017], [1.461, 1.271, 8.88], [9.196, 4.045, 5.639], [8.497, 1.945, 16.404], [7.434, 7.116, 12.261], [5.961, 5.115, 14.694], [6.15, 9.936, 8.451], [1.002, 10.329, 8.299], [7.811, 2.097, 14.932], [3.392, 6.002, 7.681], [3.493, 7.612, 7.957], [0.35, 3.269, 15.119], [0.441, 7.893, 6.004], [5.853, 1.203, 6.489], [0.282, 7.858, 7.646], [1.754, 5.787, 7.747], [6.083, 5.442, 6.946], [8.179, 5.962, 13.215], [5.358, 0.116, 10.853], [0.398, 6.431, 8.456], [9.341, 2.633, 6.428], [5.996, 7.204, 12.999], [3.602, 3.233, 10.986], [2.081, 8.043, 5.732], [0.166, 2.857, 7.33], [4.703, 9.292, 6.323], [2.97, 4.312, 9.969], [6.062, 10.117, 6.834], [10.09, 9.16, 5.423], [3.738, 3.709, 13.633], [6.029, 2.026, 8.95], [2.193, 9.547, 16.76], [9.2, 10.286, 6.199], [0.887, 9.404, 9.659], [1.515, 3.768, 9.498], [1.416, 9.359, 11.192], [9.614, 5.577, 7.861], [0.393, 10.148, 12.176], [3.148, 2.714, 12.483], [9.734, 2.509, 9.705], [6.267, 6.156, 8.389], [6.243, 1.965, 14.97], [4.55, 5.86, 6.48], [2.917, 9.904, 11.219], [10.116, 6.56, 5.493], [7.469, 5.895, 6.173], [5.995, 3.833, 6.95], [8.076, 2.392, 7.408], [6.325, 0.612, 9.686], [4.71, 9.466, 13.192], [9.087, 5.544, 6.284], [8.359, 2.755, 10.502], [3.85, 4.76, 8.651], [0.31, 6.407, 10.035], [8.173, 8.551, 12.371], [7.546, 6.642, 10.711], [1.195, 6.312, 11.388], [6.465, 2.39, 7.432], [8.888, 3.111, 11.992], [2.653, 5.629, 10.977], [6.673, 5.49, 9.916], [6.266, 4.664, 21.848], [8.249, 0.675, 21.397], [4.633, 0.526, 23.567], [8.125, 1.788, 25.146], [6.582, 1.877, 21.335], [1.016, 6.071, 21.389], [2.93, 3.406, 20.399], [6.371, 2.939, 25.575], [4.833, 10.043, 19.853], [6.322, 8.555, 20.363], [9.871, 4.373, 24.044], [4.592, 2.335, 19.908], [4.632, 5.775, 23.562], [9.878, 0.497, 25.52], [1.122, 0.531, 23.563], [4.627, 7.035, 25.143], [2.98, 1.943, 21.842], [4.349, 6.809, 16.99], [9.88, 8.188, 25.573], [8.128, 8.504, 23.76], [4.63, 8.502, 23.755], [9.95, 1.886, 21.6], [8.179, 4.278, 19.831], [4.626, 1.788, 25.146], [2.96, 9.91, 21.824], [4.577, 6.072, 21.53], [6.32, 1.288, 18.213], [6.608, 2.826, 19.446], [2.966, 9.439, 18.229], [1.122, 1.788, 25.145], [6.383, 7.205, 21.805], [1.122, 3.255, 23.754], [1.124, 7.038, 25.14], [3.58, 9.683, 15.904], [1.199, 4.649, 20.037], [10.041, 3.274, 20.058], [6.382, 0.497, 25.518], [4.625, 3.249, 23.752], [2.874, 5.746, 25.506], [9.878, 9.625, 24.047], [8.121, 5.781, 23.563], [2.873, 4.368, 24.041], [8.122, 3.254, 23.756], [1.116, 5.779, 23.56], [7.057, 6.805, 19.368], [3.792, 1.745, 16.948], [4.59, 7.508, 19.852], [10.023, 8.681, 20.014], [2.82, 7.169, 21.667], [2.875, 8.185, 25.572], [9.478, 8.622, 17.985], [4.748, 0.885, 21.448], [9.82, 4.643, 21.846], [6.376, 5.746, 25.519], [6.396, 9.917, 21.931], [6.375, 8.187, 25.577], [2.828, 8.682, 20.186], [6.381, 9.621, 24.049], [8.133, 0.53, 23.565], [1.226, 0.817, 21.472], [7.953, 5.709, 21.334], [6.374, 4.372, 24.046], [6.076, 4.139, 17.806], [9.873, 2.939, 25.573], [2.875, 0.496, 25.514], [8.127, 7.035, 25.148], [2.874, 2.937, 25.571], [4.31, 4.977, 19.781], [9.857, 9.814, 21.851], [1.127, 8.505, 23.75], [9.872, 5.747, 25.516], [2.878, 9.621, 24.046], [2.56, 6.212, 16.108], [4.487, 5.624, 12.748], [8.095, 0.182, 17.7], [1.416, 2.131, 19.886], [5.446, 5.96, 18.409], [10.435, 3.599, 13.148], [10.491, 3.216, 18.071], [1.177, 0.27, 16.667], [8.054, 9.643, 19.897], [2.907, 4.313, 16.494], [1.476, 8.112, 16.458], [8.492, 1.729, 19.523], [2.941, 4.66, 21.967], [8.59, 1.119, 13.908], [0.436, 5.848, 16.371], [8.23, 3.758, 14.595], [6.25, 9.54, 16.822], [9.9, 7.574, 16.346], [1.097, 9.952, 20.001], [9.582, 8.832, 14.896], [1.192, 7.46, 19.797], [5.012, 8.356, 14.896], [3.386, 6.754, 14.421], [1.523, 2.654, 12.528], [9.583, 7.074, 21.144], [1.62, 2.386, 16.803], [0.546, 5.414, 12.549], [4.836, 3.367, 15.753], [9.288, 9.873, 13.253], [9.432, 4.149, 16.55], [5.408, 5.266, 10.868], [4.719, 0.106, 17.63], [8.26, 6.072, 15.855]]}, "structure_after_r2SCAN": {"cell_angstrom": [10.5, 10.5, 31.0], "elements": "O O Si O O O O Si Si O O Si O O O Si O O Si Si Si O O Si O O O Si O O Si Si O O O O O Si Si O O O Si Si O O Si O O Si O O O O O O O O O Si O Si Si O O O O Si Si O O Si O Hf O Hf O Hf Hf O O Hf Hf O O O O Hf O O O O O O O Hf O Hf O Hf O Hf O O Hf O O Hf O O O Hf O Hf O O O O O Hf O O O Hf O O O O Hf Hf O Hf Hf Hf O O O Hf O O O O O Hf Zr Dy Dy O Zr Zr O O O O O O O O O O O Zr O O O Dy O O O Dy O Dy Zr Dy O Zr O", "tags": "011101000101001110010010000011001100010010101110111010100001101011110111112211121121222211222112111112122111222222221111121112121221121222211222111111111111111111111111111111111", "positions_angstrom": [[2.293, 9.936, 7.399], [7.679, 1.201, 10.456], [7.454, 5.502, 14.379], [1.336, 7.815, 11.846], [10.026, 10.475, 7.604], [7.579, 4.059, 9.66], [7.614, 9.796, 6.295], [3.198, 8.731, 6.805], [0.568, 2.601, 8.872], [3.722, 1.309, 12.692], [9.346, 1.275, 5.507], [4.287, 10.442, 12.049], [1.461, 1.271, 8.88], [9.196, 4.045, 5.639], [8.375, 2.106, 16.142], [7.333, 7.273, 12.053], [5.871, 5.265, 14.471], [6.15, 9.936, 8.451], [1.002, 10.329, 8.299], [7.759, 2.304, 14.651], [3.392, 6.002, 7.681], [3.493, 7.612, 7.957], [0.242, 3.344, 14.952], [0.441, 7.893, 6.004], [5.853, 1.203, 6.489], [0.282, 7.858, 7.646], [1.754, 5.787, 7.747], [6.083, 5.442, 6.946], [8.119, 6.266, 13.122], [5.263, 0.211, 10.782], [0.398, 6.431, 8.456], [9.341, 2.633, 6.428], [5.848, 7.284, 12.689], [3.574, 3.256, 10.962], [2.081, 8.043, 5.732], [0.166, 2.857, 7.33], [4.703, 9.292, 6.323], [2.94, 4.322, 9.94], [6.062, 10.117, 6.834], [10.09, 9.16, 5.423], [3.583, 3.734, 13.556], [6.029, 2.026, 8.95], [2.114, 9.611, 16.328], [9.2, 10.286, 6.199], [0.979, 9.395, 9.66], [1.49, 3.786, 9.478], [1.434, 9.328, 11.217], [9.614, 5.577, 7.861], [0.371, 10.184, 12.105], [3.039, 2.707, 12.418], [9.749, 2.466, 9.729], [6.267, 6.156, 8.389], [6.2, 2.126, 14.578], [4.55, 5.86, 6.48], [2.975, 9.716, 11.406], [10.116, 6.56, 5.493], [7.469, 5.895, 6.173], [5.995, 3.833, 6.95], [8.076, 2.392, 7.408], [6.312, 0.612, 9.669], [5.067, 9.706, 13.2], [9.087, 5.544, 6.284], [8.316, 2.781, 10.397], [3.85, 4.76, 8.651], [0.277, 6.393, 10.027], [8.006, 8.745, 12.053], [7.564, 6.642, 10.583], [1.15, 6.299, 11.381], [6.465, 2.39, 7.432], [8.701, 3.302, 11.865], [2.624, 5.655, 10.929], [6.708, 5.46, 9.842], [6.205, 4.73, 21.381], [8.188, 0.724, 20.956], [4.575, 0.593, 23.114], [8.067, 1.855, 24.693], [6.532, 1.934, 20.902], [0.948, 6.131, 20.948], [2.884, 3.474, 19.956], [6.313, 3.006, 25.122], [4.757, 10.111, 19.42], [6.254, 8.626, 19.924], [9.813, 4.441, 23.591], [4.553, 2.413, 19.492], [4.574, 5.843, 23.109], [9.82, 0.565, 25.068], [1.063, 0.599, 23.11], [4.569, 7.103, 24.691], [2.92, 2.019, 21.406], [4.21, 6.899, 16.644], [9.822, 8.256, 25.12], [8.07, 8.571, 23.307], [4.572, 8.57, 23.302], [9.906, 1.924, 21.192], [8.139, 4.34, 19.365], [4.568, 1.855, 24.694], [2.904, 9.981, 21.375], [4.509, 6.146, 21.086], [6.245, 1.331, 17.792], [6.567, 2.869, 19.011], [2.853, 9.498, 17.818], [1.064, 1.856, 24.692], [6.315, 7.285, 21.376], [1.064, 3.323, 23.301], [1.066, 7.106, 24.687], [3.53, 9.716, 15.527], [1.144, 4.703, 19.627], [9.968, 3.33, 19.691], [6.323, 0.565, 25.065], [4.567, 3.317, 23.299], [2.816, 5.813, 25.053], [9.82, 9.693, 23.594], [8.062, 5.849, 23.11], [2.815, 4.436, 23.588], [8.064, 3.322, 23.303], [1.058, 5.846, 23.107], [7.004, 6.838, 18.979], [3.705, 1.776, 16.61], [4.533, 7.579, 19.419], [9.951, 8.734, 19.597], [2.751, 7.235, 21.224], [2.817, 8.253, 25.119], [9.414, 8.711, 17.591], [4.688, 0.96, 21.006], [9.754, 4.705, 21.407], [6.318, 5.814, 25.066], [6.327, 9.982, 21.484], [6.317, 8.255, 25.124], [2.749, 8.735, 19.749], [6.322, 9.689, 23.596], [8.075, 0.598, 23.112], [1.187, 0.881, 21.023], [7.871, 5.788, 20.866], [6.316, 4.44, 23.593], [6.0, 4.195, 17.414], [9.814, 3.007, 25.12], [2.817, 0.564, 25.061], [8.068, 7.103, 24.695], [2.816, 3.005, 25.118], [4.243, 5.054, 19.344], [9.777, 9.855, 21.413], [1.069, 8.573, 23.297], [9.813, 5.815, 25.063], [2.82, 9.689, 23.594], [2.409, 6.235, 15.768], [4.454, 5.583, 12.58], [8.021, 0.218, 17.269], [1.388, 2.174, 19.431], [5.377, 6.036, 17.98], [10.331, 3.545, 13.006], [10.416, 3.289, 17.749], [1.102, 0.333, 16.229], [7.98, 9.699, 19.459], [2.821, 4.388, 16.32], [1.366, 8.196, 16.006], [8.437, 1.769, 19.114], [2.895, 4.725, 21.523], [8.69, 1.426, 13.647], [0.293, 5.956, 15.996], [8.168, 3.971, 14.385], [6.184, 9.498, 16.534], [9.78, 7.718, 15.94], [1.018, 10.003, 19.577], [9.251, 9.103, 14.641], [1.119, 7.512, 19.36], [5.005, 8.288, 14.7], [3.297, 6.776, 14.12], [1.423, 2.61, 12.368], [9.514, 7.121, 20.705], [1.518, 2.435, 16.535], [0.506, 5.37, 12.513], [4.752, 3.404, 15.537], [9.113, 10.087, 12.939], [9.321, 4.31, 16.349], [5.473, 5.15, 10.792], [4.636, 0.127, 17.245], [8.093, 6.249, 15.71]]}, "notes_on_the_results": {"known_limit": "Where our DFT code holds a lanthanide's 4f shell in the core, it uses pslibrary's PAW files with an added f projector. That projector was set by agreement with VASP, so a repeat in VASP isn't wholly independent. "}, "run_times": ["melt and quench of 2 cells with the learned potential PET-MAD, 64 runs (177 atoms): 2,281 to 5,021 s each on 4 vCPUs (AMD EPYC, Intel Xeon).", "r²SCAN relaxation in our DFT code, 128 runs (177 atoms): 111 to 1,542 s each on 16 vCPUs (AMD EPYC, Intel Xeon).", "HSE06 single point in our DFT code, 4 runs (177 atoms): 526 to 774 s each on 16 vCPUs (AMD EPYC)."]}